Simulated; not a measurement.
{"formula": "CaSn5", "space_group": "P6/mmm", "property": "Bader charges", "method": {"name": "r²SCAN, with Bader's analysis of the density", "program": "our DFT code", "known_error": "In our tests on over 100 crystals, our DFT code's and VASP's mean charges of an element differed by 0.01 e in the median, and by about 0.3 e at most, in perchlorates, where our DFT code's match a calculation with all the electrons."}, "notes": ["Sites are numbered by element in the order of the structure's list, and are given only where an element's atoms differ by 0.05 e or more.", "A Bader charge is not an oxidation state: in a salt it's usually smaller, and in an alloy it also counts how the atoms share the space.", "Our own script averages the atoms' charges, and gives any maximum of the density on a bond between two like atoms of a non-metal or metalloid to those atoms.", "Electrons between the atoms, as in an electride, count as an atom's unless the density has a maximum there.", "The values leave out spin–orbit coupling.", "The remaining notes are on the crystal's structure and ground state.", "r²SCAN puts grey tin, the reference for Sn, about 0.1 eV per atom too far below white tin, the metal (against the real difference in Mehl et al., arXiv:2010.07168). So a metal's formation energy can be about 0.1 eV too high for each Sn atom, as our fit to measured intermetallics also finds, with a wide scatter. That changes its energy above the hull only where elemental Sn is a competing phase."], "values": {"mean_charges_e": {"Ca": 1.37, "Sn": -0.27}, "charges_of_unlike_sites_e": {"Sn1": -0.23, "Sn2": -0.29}, "mean_basin_volumes_Å3": {"Ca": 15.4, "Sn": 29.6}}, "structure": {"cell": {"a": 5.406, "c": 6.462}, "sites": [["Ca", "1a", 0, 0, 0], ["Sn", "1b", 0, 0, 0.5], ["Sn", "4h", "1/3", "2/3", 0.2655]], "relaxed_in": "r²SCAN", "starting_structure": "a calculated one from the Alexandria database"}, "ground_state": {"method": "r²SCAN", "program": "our DFT code", "energy_above_hull_meV_per_atom": 123, "magnetic_order": "none"}, "run_times": {"this_property": ["Our DFT code, r²SCAN single point with Bader charges (6 atoms, 648 k-points): 12 s on 4 vCPUs (AMD EPYC)."]}}